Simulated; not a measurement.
{"formula": "Ba4Ti11O26", "space_group": "P1", "property": "band gap under pressure", "method": {"name": "r²SCAN, from cells of slightly less and more volume with the shape and atoms relaxed, at 0 K", "program": "dft", "known_error": "In our tests of r²SCAN on nine mostly stiff crystals without moments, the gap's dE/d ln V was on average 1.0 eV from the measured one and its dE/dP 7 meV per GPa, though a soft crystal's error per GPa can be many times that."}, "notes": ["The remaining notes are on the crystal's structure and ground state.", "In a wide-gap oxide of Ti, V, Nb, Ta, Mo or W, the gap in r²SCAN is typically 0 to 15% below the measured edge of absorption, by our tests."], "caution": "Some of these results are doubtful; see the notes after them.", "values": {"gap_slope_with_pressure_meV_per_GPa": null, "gap_slope_with_log_volume_eV": null, "least_direct_gap_slope_with_log_volume_eV": null, "hydrostatic_bulk_modulus_GPa": 122}, "structure": {"cell": {"a": 7.789, "b": 7.837, "c": 9.935, "alpha": 76.2, "beta": 66.98, "gamma": 75.75}, "sites": [["Ba", "1a", 0, 0, 0], ["Ba", "1a", 0.209, 0.2, 0.4702], ["Ba", "1a", 0.4931, 0.9852, 0.9962], ["Ba", "1a", 0.7141, 0.2058, 0.4574], ["Ti", "1a", 0.1048, 0.3516, 0.1377], ["Ti", "1a", 0.1154, 0.8699, 0.3196], ["Ti", "1a", 0.236, 0.4556, 0.8053], ["Ti", "1a", 0.3656, 0.5852, 0.4659], ["Ti", "1a", 0.4566, 0.7777, 0.6848], ["Ti", "1a", 0.5772, 0.3563, 0.1315], ["Ti", "1a", 0.6135, 0.8746, 0.3278], ["Ti", "1a", 0.7197, 0.4558, 0.8031], ["Ti", "1a", 0.8381, 0.6148, 0.0128], ["Ti", "1a", 0.8631, 0.5858, 0.4669], ["Ti", "1a", 0.9629, 0.7726, 0.6771], ["O", "1a", 0.0705, 0.118, 0.2489], ["O", "1a", 0.0956, 0.5737, 0.9952], ["O", "1a", 0.0962, 0.6366, 0.4788], ["O", "1a", 0.2167, 0.2549, 0.9437], ["O", "1a", 0.2154, 0.8061, 0.1505], ["O", "1a", 0.2335, 0.7109, 0.6659], ["O", "1a", 0.3345, 0.379, 0.6189], ["O", "1a", 0.3398, 0.3243, 0.1497], ["O", "1a", 0.3536, 0.9089, 0.8194], ["O", "1a", 0.3615, 0.8374, 0.3512], ["O", "1a", 0.4626, 0.4457, 0.3235], ["O", "1a", 0.4698, 0.5142, 0.791], ["O", "1a", 0.4959, 0.9585, 0.5196], ["O", "1a", 0.6033, 0.6197, 0.4702], ["O", "1a", 0.6213, 0.1037, 0.2331], ["O", "1a", 0.6118, 0.5734, 0.9952], ["O", "1a", 0.7019, 0.2539, 0.9406], ["O", "1a", 0.7284, 0.7682, 0.1495], ["O", "1a", 0.7326, 0.7105, 0.6682], ["O", "1a", 0.8315, 0.3802, 0.1324], ["O", "1a", 0.8446, 0.3773, 0.6195], ["O", "1a", 0.8567, 0.8306, 0.3556], ["O", "1a", 0.8571, 0.8419, 0.8579], ["O", "1a", 0.9627, 0.5092, 0.8092], ["O", "1a", 0.9794, 0.4521, 0.3226], ["O", "1a", 0.9763, 0.9721, 0.5468]], "relaxed_in": "r²SCAN", "starting_structure": "a calculated one from the Materials Project"}, "ground_state": {"method": "r²SCAN", "program": "dft", "energy_above_hull_meV_per_atom": 23, "band_gap_eV": 3.03, "magnetic_order": "none"}, "notes_on_the_results": {"notes": ["With 2% less and more volume (steps of 0.02 in ln V), and the shape and atoms relaxed, the pressure changes by +2.57 and −2.32 GPa, which is a bulk modulus of 122 GPa. Each 1% of volume changes a by 0.15%, b by 0.56% and c by 0.28%, and the angles too.", "The r²SCAN gap changes by −1 meV when squeezed and by +14 meV when stretched. Those make no single slope. The squeezed side alone gives a dE/d ln V of 0.04 eV and the stretched side 0.72, and neither counts as a result.", "The least direct gap is given no slope, since the cell folds the bands of a smaller one.", "The remaining notes are on the crystal's structure and ground state.", "Learned potentials relaxed some other structures of this formula and put them higher, and DFT didn't calculate them, so one may still be lower."]}, "run_times": {"this_property": ["r²SCAN relaxation in a fixed cell, 9 runs (41 atoms, 80 k-points): from 1.8 min (5 steps) to 3.3 min (7 steps) on 16 vCPUs (AMD EPYC), summing to 22 min.", "r²SCAN single point with band energies, 3 runs (41 atoms, 18 k-points, bands at 79 k-points): 38 to 45 s each on 16 vCPUs (AMD EPYC), summing to 2.1 min.", "Together these used 6.5 vCPU-hours."]}}